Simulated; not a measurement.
{"formula": "Sr2Pt2In", "space_group": "C2/c", "property": "orbital make-up of the electronic states", "method": {"name": "r²SCAN, with Löwdin's projections of the states", "program": "our DFT code", "known_error": "In our tests on 61 crystals, our DFT code and VASP agreed within 0.05 eV on a centre and 1 point on a share nine times in ten, but another choice of orbitals often changes a share by 10 to 60% of itself, and typically moves a centre by 0.1 eV, or by 0.3 for an early metal's d and 0.7 for a metal's p."}, "notes": ["Our DFT code projects the states on free atoms' orbitals, made orthogonal by Löwdin's method, and our own script averages over energy, so counts and shares are approximate.", "A shell's centre is the mean energy of the middle 80% of its filled states, over all its element's atoms, and its marks are the means around their 10% and 90% points. Its count includes its share of the bonds, so a formally empty shell has one too.", "Energies are from the Fermi level, and states are counted down to −12 eV, or −17 for In 5s and In 5p. A shell may have gaps between its marks, so its centre is a mean and needn't be a level. Weight in a distant band can pull a mark far out, and the centre too.", "Densities of states are of both spins, and are converged to about 5%, except beside narrow peaks and in dips. Those at the Fermi level are averaged over about 0.1 eV, so beside a steep edge they take in its tail.", "The rest of the states lies in shells that aren't named, such as most elements' outer s, or in no orbital, as between the atoms. Most metals' empty p shells aren't projected on, so their neighbours' counts and shares take in part of that weight.", "The empty d shell of Sr is projected on for the shares, and not for the counts.", "The d shell of Sr is wide enough to take in part of the neighbours' states, so its weight at the Fermi level can be too high.", "These states are calculated without spin–orbit coupling, which would split In 5p and Pt 5d."], "values": {"filled_shells": {"Pt 5d": {"electrons_per_atom": 9.3, "centre_eV": -3.03, "lower_mark_eV": -4.1, "upper_mark_eV": -1.9}, "In 5s": {"electrons_per_atom": 1.5, "centre_eV": -5.64, "lower_mark_eV": -7.3, "upper_mark_eV": -1.3}, "In 5p": {"electrons_per_atom": 2.6, "centre_eV": -2.41, "lower_mark_eV": -4.7, "upper_mark_eV": -0.3}}, "states_at_the_fermi_level_per_eV_per_atom": 0.35, "mean_states_per_eV_per_atom_in_ranges_from_the_fermi_level": {"−1.5 to 0 eV": 0.39, "−0.3 to 0 eV": 0.39, "0 to 0.3 eV": 0.27, "0 to 1.5 eV": 0.51}, "shares_at_the_fermi_level_percent": {"In 5p": 37, "Sr 4d": 29, "Pt 5d": 18, "In 5s": 2, "the rest": 15}, "states_at_the_fermi_level_per_eV_per_atom_of_its_element": {"Sr 4d": 0.25, "Pt 5d": 0.16, "In 5s": 0.03, "In 5p": 0.65}}, "structure": {"cell": {"a": 10.351, "b": 6.016, "c": 8.311, "beta": 103.2}, "sites": [["Sr", "8f", 0.1478, 0.1429, 0.1468], ["Pt", "8f", 0.1376, 0.3615, 0.502], ["In", "4e", 0, 0.6327, 0.25]], "relaxed_in": "r²SCAN", "starting_structure": "a measured one from the Crystallography Open Database"}, "ground_state": {"method": "r²SCAN", "program": "our DFT code", "energy_above_hull_meV_per_atom": 0, "magnetic_order": "none"}, "notes_on_the_results": {"notes": ["Within 1.5 eV of the Fermi level the density of states, per eV and atom and averaged over about 0.1 eV, is highest (0.68) at +1.10 eV. Within 1.5 eV of the Fermi level it is lowest (0.24) at +0.15 eV."]}, "run_times": {"this_property": ["Our DFT code, r²SCAN single point with density of states, 2 runs (10 atoms, 245 k-points, 1,352-point k-mesh for the density of states): 30 to 40 s each on 16 vCPUs (AMD EPYC).", "Of these, the runs added for the analysis of the shells used 8.0 vCPU-minutes.", "Of these, the runs added for the analysis of the Fermi level used 11 vCPU-minutes."]}}